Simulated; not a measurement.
{"formula": "Ti2IrPd5", "space_group": "Pbam", "property": "optical response and colour of a metal", "method": {"name": "r²SCAN", "program": "dft", "known_error": "In our tests on 21 metals, its reflectance near 633 nm missed the measured one by 4 percentage points in the median, but by 19 to 28 in copper, TiN and AuAl₂, and in an earlier test by 38 in VN."}, "notes": ["The spectrum is that of independent particles, without local fields or spin–orbit coupling. The free electrons' damping isn't calculated, but taken as 0.1 eV. The transitions between bands are smeared by 0.1 eV, and their lifetimes, which would smooth peaks and dips, are left out.", "A reflectance is a flat surface's at normal incidence, and the colour is that of its mirror reflection in daylight. They and ε are means over polarisations. The film is free-standing and has that mean ε, and the sunlight is AM1.5G. The sphere is far smaller than the wavelength, and a value for a range is a mean over photon energy.", "The lowest plasmon is taken as the first energy at which ε₁ rises through zero with an ε₂ under 2, or under 5 if that zero is sharp. The strongest peak of energy loss can lie far higher. Over 8 eV ε₁ often grazes zero, so the plasmon can be many eV wide, and another zero could have counted. Its energy hasn't been tested against measurement."], "values": {"unscreened_plasma_energy_of_free_electrons_eV": 3.24, "least_unscreened_plasma_energy_over_polarisations_eV": 2.88, "polarisation_of_plasmon_and_onset": "along a", "lowest_plasmon_eV": 9.25, "interband_onset_eV": null, "reflectance_percent": {"450 nm": 63, "550 nm": 65, "633 nm": 65, "650 nm": 65}, "permittivity_at_633_nm": {"ε1": 6.0, "ε2": 47}, "interband_ε2": {"0.5 eV": 20, "0.75 eV": 22, "1 eV": 29, "1.25 eV": 40, "1.5 eV": 46, "2 eV": 47, "3 eV": 27, "5 eV": 6.5}, "colour_CIELAB": {"L*": 84, "a*": 0, "b*": 2, "C*": 2}, "sunlight_absorbed_by_an_opaque_piece_percent": 38, "daylight_through_a_10_nm_film_percent": 9, "width_of_hyperbolic_range_eV": 0.0, "absorption_of_a_small_sphere_in_water_um2_per_um3": {"400 to 700 nm": 7.7, "700 to 1350 nm": 2.1}, "mean_interband_ε2_from_800_to_2500_nm": 32}, "structure": {"cell": {"a": 5.523, "b": 11.042, "c": 3.853}, "sites": [["Ti", "4g", 0.2331, 0.119, 0], ["Ir", "2b", 0, 0, 0.5], ["Pd", "2d", 0, 0.5, 0.5], ["Pd", "4g", 0.2461, 0.3743, 0], ["Pd", "4h", 0.0085, 0.7496, 0.5]], "relaxed_in": "r²SCAN", "starting_structure": "a calculated one from the Alexandria database"}, "ground_state": {"method": "r²SCAN", "program": "dft", "energy_above_hull_meV_per_atom": 32, "magnetic_order": "none"}, "notes_on_the_results": {"notes": ["The free electrons' plasma energy is 3.24 eV (3.6 along a, 2.9 along b and 3.2 along c). The plasmon is given for light polarised along a, where the crystal conducts best. That polarisation's ε₁ first rises through zero at 0.53 eV, but with an ε₂ of 24 that is too damped to count as a plasmon. The lowest zero that is sharp, or has little loss, is the plasmon at 9.25 eV.", "Up to 8 eV, the mean ε₂ of the transitions between bands has a local peak of 50 at 1.8 eV. For light polarised along a, the ε₂ of the transitions between bands is already over 1 at 0.3 eV, the lowest energy that is looked at, so no onset is given. A clear window, in which it stays under 1 just above the plasmon, is looked for only where the plasmon lies under 5 eV.", "The absorption of a small sphere of it in water has no strong, clear peak between 0.5 and 5 eV, but rises to 77 μm² per μm³ by 5 eV. The sphere's plasmon needs ε₁ near −3.5 and a small ε₂.", "From 2.05 eV to 2.15 eV, ε₁ is negative for one polarisation and positive for another. But to count as hyperbolic it has to be larger in size than ε₂ in both, and no such range is 0.05 eV wide. Within that stretch it comes nearest at 2.10 eV, where ε is −1.1 + 43i along a, −2.4 + 43i along b and 2.3 + 46i along c."]}, "run_times": {"this_property": ["r²SCAN single point with independent-particle optics (16 atoms, 252 k-points, 126-point k-mesh for the optics, 284 bands, k·p interpolation between the k-points): 3.8 min on 4 vCPUs (AMD EPYC)."]}}